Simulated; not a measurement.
{"formula": "Lu1.25Gd0.75O3", "space_group": "Ia-3", "property": "random alloy", "of": {"alloy": "(Lu1-xGdx)2O3", "x": 0.375}, "method": {"name": "r²SCAN on a special quasirandom cell of 40 atoms, at 0 K and without the entropy of mixing; the gap is HSE06's without spin–orbit coupling, from that cell's highest filled level to its lowest empty one", "program": "The DFT code, and icet 4.0 for the arrangement"}, "notes": ["The gap is that of one small arrangement, whose outermost levels may lie on a few atoms, so it can differ in a larger cell.", "r²SCAN can choose the wrong magnetic order for an end member, or give one to a crystal that really has none.", "The distances are means over each shared site's 6 nearest atoms.", "Gd is spread evenly over 2 kinds of site, though real atoms may prefer one.", "The formation energy is relative to ferromagnetic hcp Gd, hcp Lu (ferromagnetic in r²SCAN, unlike the real metal; the moments lower it by about 25 meV per atom) and O₂ molecules."], "structure": {"cell": {"a": 10.524}, "sites": [[{"Lu": 0.625, "Gd": 0.375}, "8a", 0, 0, 0], [{"Lu": 0.625, "Gd": 0.375}, "24d", 0.2826, 0, 0.25], ["O", "48e", 0.0977, 0.1408, 0.6294]], "relaxed_in": "r²SCAN", "starting_structure": "one between the relaxed Lu2O3 and Gd2O3, both begun in the structure of Lu2O3, which is a calculated one from the Materials Project"}, "values": {"band_gap_eV": 5.18, "mixing_energy_meV_per_atom": 9.0, "interaction_parameter_eV_per_shared_site": 0.096, "formation_energy_eV_per_atom": -3.799, "net_spin_moment_μB_per_atom": null, "mean_sizes_of_spin_moments_in_atomic_spheres_μB": {"Gd": 6.84}, "density_g_per_cm3": 8.77, "volume_Å3_per_atom": 14.57, "volume_above_vegards_law_percent": 0.0, "mean_nearest_neighbour_distances_Å": {"Lu–O": 2.24, "Gd–O": 2.31}}, "ground_state": {"method": "r²SCAN", "program": "dft", "energy_above_hull_meV_per_atom": 9}, "notes_on_the_results": {"notes": ["The cell's spins were started in the ferrimagnetic order that was found for Gd2O3. No other start was tried, so a lower state may exist, and a real alloy's spins may be disordered. The mixing energy is taken from each end member's own lowest state, which for Lu2O3 has no moments.", "The cell's net moment of 0.35 μB per atom doesn't count as a value, since it depends on how this one arrangement shares the atoms between the two directions of spin.", "The structure is the supercell's average, in Lu2O3's symmetry, and the atoms lie up to 0.11 Å from its sites. A learned potential took the relaxation's first steps, and DFT finished it.", "Another structure of this formula, one built by analogy with a form of Gd₃Y₅O₁₂, in space group P1, is level with the crystal, and has nearly the same volume."], "on_the_method": {"known_error": "In our tests on crystals other than halides to which it gave 4 to 6 eV, HSE06 missed 14 measured band gaps by 0.4 eV on average, nearly always too narrow, and 28 edges of absorption by as much, either way."}}, "run_times": {"this_property": ["The learned potential PET-MAD, first guess at the structure, which DFT may not use (40 atoms): 12 s on 4 vCPUs (Intel Xeon).", "r²SCAN single point, 2 runs (40 atoms, spin-polarised): 59 s (16 k-points, light settings) and 63 s (3×3×3 k-mesh) on 4 vCPUs (AMD EPYC).", "r²SCAN single point, 60 runs: from 15 s (40 atoms, 5×5×5 k-mesh) to 5.9 min (40 atoms, 4×4×4 k-mesh, spin-polarised) on 16 vCPUs, summing to 1.9 h.", "r²SCAN relaxation, 3 runs (40 atoms, 3×3×3 k-mesh): from 47 s (5 steps) to 8.0 min (spin-polarised, 5 steps) on 16 vCPUs (AMD EPYC), summing to 11 min.", "r²SCAN single point with band energies, 5 runs (40 atoms): from 21 s (3×3×3 k-mesh, bands at 25 k-points) to 17 min (4×4×4 k-mesh, bands at 80 k-points, spin-polarised) on 16 vCPUs, summing to 38 min.", "r²SCAN single point with band energies (40 atoms, 3×3×3 k-mesh, bands at 2 k-points): 42 s on 4 vCPUs (Intel Xeon).", "The learned potential PET-OMat, first guess at the structure, which DFT may not use (40 atoms): 8 s on 4 vCPUs (Intel Xeon).", "The learned potential PET-OMat, relaxations of the shaken end members, with the choice of their supercell (40 atoms): 16 s on 4 vCPUs (Intel Xeon).", "icet and the learned potential PET-OMat, search for a special quasirandom structure, and its relaxation to start DFT from (40 atoms): 25 s on 4 vCPUs (Intel Xeon).", "HSE06 single point (40 atoms, 2×2×2 k-mesh, spin-polarised): 5.6 min on 32 vCPUs (AMD EPYC).", "Together these used 46 vCPU-hours.", "Its runs, timed or not, include those on its pure end members."]}}